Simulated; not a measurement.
{"formula": "Ba2Bi2O5", "space_group": "P2_1/c", "property": "point defect", "of": {"defect": "La on Ba's site"}, "method": {"name": "HSE06 supercell at one k-point, with the atoms relaxed from where r²SCAN left them after a search in PBEsol, and corrected for its size, with r²SCAN's changes of energy in a larger supercell of 108 atoms", "program": "VASP 6.6.1, with our DFT code for the band gap and the permittivities, and pydefect 0.10.1 for the correction", "known_error": "Twenty donors' levels were 0.13 eV from measured ones on average, but the eight deeper than 0.1 eV were 0.3 off and the worst 1.2; those tests had no larger supercell and no relaxation in the hybrid."}, "notes": ["Charges from +1 to −1 were calculated, in a supercell of 54 atoms whose images lie 9.7 Å apart. There, at one mean-value k-point, away from Γ, VASP relaxed 17 defect structures with PBEsol, and then, with r²SCAN, the best at each charge that the defect held. A relaxation stops, often at its first step in the second functional, once it is predicted to gain under 4 meV more in the first or 8 meV in the second, and that gain is counted. One that runs out of steps may have up to 50 meV left. The size correction (after Kumagai and Oba) uses a static permittivity of 16 to 69 by axis.", "This La has its usual valence at a charge of +1, so at −1 the last electrons may be trapped on the host's atoms beside it. Only the nearest neighbours are listed, so longer bonds may be left out.", "In such a compound of Bi, HSE06's gap may be too wide as well as too narrow, and the levels' depths err with it.", "The remaining notes are on the crystal's structure and ground state.", "With spin–orbit coupling a gap in r²SCAN is usually too narrow, so it needn't be nearer the real one than the gap without."], "caution": "Some of these results are doubtful; see the notes after them.", "structure": {"cell": {"a": 7.415, "b": 7.543, "c": 6.167, "beta": 100.4}, "sites": [["Ba", "4e", 0.3664, 0.0759, 0.2243], ["Bi", "4e", 0.1293, 0.6199, 0.2298], ["O", "2a", 0, 0, 0], ["O", "4e", 0.3089, 0.7313, 0.961], ["O", "4e", 0.3138, 0.0874, 0.7567]], "relaxed_in": "r²SCAN", "starting_structure": "a calculated one from the Materials Project"}, "values": {"host_band_gap_eV": 3.01, "stable_charges": null, "transition_levels": [{"charges": "+1/-1", "above_valence_band_eV": null, "below_conduction_band_eV": null}]}, "ground_state": {"method": "r²SCAN", "program": "our DFT code", "energy_above_hull_meV_per_atom": 0, "magnetic_order": "none"}, "notes_on_the_results": {"notes": ["VASP then relaxed the perfect cell and two of the defect's structures in HSE06, on the same lattice. The perfect cell's atoms moved by up to 0.03 Å, which gained 0.07 eV, and the defect's structures were given the same moves beforehand. The valence-band top is the perfect cell's highest level, moved by r²SCAN's step from its k-point to the true top. The gap of 3.01 eV is HSE06's by our DFT code on r²SCAN's structure, plus the 0.07 eV by which relaxing widened it at the cell's k-point. These values leave out spin–orbit coupling, which narrows the ground state's gap by 0.12 eV.", "With r²SCAN, VASP also relaxed the states that are stable or nearly so in a larger supercell, of 108 atoms whose images lie 12.9 Å apart, and corrected them likewise. That changed their energies by +0.05 eV at +1 and +0.01 eV at −1. HSE06 wasn't run in that cell, and its energies at those charges are given the same changes.", "As the Fermi level rises through the gap, the defect's charge seems to go from +1 to −1. (+1/−1) isn't settled: at a charge of 0, the search for a trapped electron found only one that has at most a quarter of its orbital on any one atom, and whose depth this method can't give. Whatever that state's energy, the charges +1 and −1 cross 2.59 eV above the valence-band top and 0.41 eV below the conduction-band bottom, so the donor level is at least that deep. The charge of −1 may not be stable at all, since the state at a charge of 0 may lie lower.", "Counting from the valence-band top, the study from r²SCAN's energies, in HSE06's gap of 2.94 eV on r²SCAN's structure, has (+1/−1) unsettled at 2.62 eV. Not all of that study's levels are settled.", "At a charge of +1, it has 7 O at 2.38 to 3.24 Å, where Ba had 7 O at 2.59 to 3.06 Å. At a charge of −1, it has 7 O at 2.32 to 2.96 Å, where Ba had 7 O at 2.59 to 3.06 Å, and one O atom has moved 0.8 Å towards the defect's site.", "The defect's own relaxation in HSE06 gained 0.02 eV at +1 and 0.04 eV at −1.", "Where La has a partly filled d or f shell, its levels are less sure, since its starting structures and spins are r²SCAN's, and a hybrid too can misplace such a shell. At a charge of −1 the extra electrons spread widely from each of the search's usual starting structures that settled in PBEsol, whose conduction band lies too low. So four distorted starting structures were relaxed again at a k-point where that band lies 0.38 eV higher. The lowest structure that kept those electrons localised was relaxed in r²SCAN at the usual k-point, and kept them there too.", "The remaining notes are on the crystal's structure and ground state.", "Learned potentials relaxed some other structures of this formula and put them higher, and DFT didn't calculate them, so one may still be lower.", "Without spin–orbit coupling, a wide gap in r²SCAN of an oxide of Bi is typically within about 10% of the measured edge of absorption."]}, "run_times": {"this_property": ["Our DFT code, r²SCAN single point (18 atoms, 36 k-points): 12 s on 4 vCPUs (AMD EPYC).", "Our DFT code, HSE06 single point with band energies (18 atoms, 36 k-points, bands at 6 k-points): 2.6 min on 16 vCPUs (AMD EPYC).", "Our DFT code, r²SCAN single point with band energies (18 atoms, 60 k-points, bands at 4 k-points): 21 s on 4 vCPUs (AMD EPYC).", "Our DFT code, r²SCAN DFPT Γ-point phonons, permittivity and Born charges with their ground state (18 atoms, 48 k-points, further k-points of its own for the field's response): 74 s on 16 vCPUs (AMD EPYC).", "Our DFT code, r²SCAN DFPT Γ-point phonons with their ground state (18 atoms, 160 k-points): 1.9 min on 16 vCPUs (AMD EPYC).", "pydefect, finite-size charge corrections, 24 runs: 2 to 4 s each on 4 vCPUs (AMD EPYC), summing to 64 s.", "Its runs, timed or not, include those on the perfect crystal, and the semilocal search for the defect's structures."]}}